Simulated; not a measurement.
{"formula": "Sr2USe4", "space_group": "Pbam", "property": "band gap", "method": {"name": "HSE06, without phonons or spin–orbit coupling", "program": "dft", "known_error": "We have no test on such magnets, and in our tests on four magnetic dioxides of actinides HSE06 missed the measured gap by 0.3 eV on average."}, "notes": ["HSE06 with spin–orbit coupling isn't set up here for magnets.", "Spin–orbit coupling, which is left out, splits a partly filled f shell, and may change this gap markedly.", "Coordinates of k are in the reciprocal axes of the conventional cell.", "The remaining notes are on the crystal's structure and ground state.", "A partly filled 5f shell has several states in r²SCAN, and a calculation can end in one that is up to 0.1 eV per atom above the lowest, with another gap and another ranking of the magnetic orders.", "The ground state's moments on uranium are the spins alone, without the orbital moments that spin–orbit coupling brings. The real moments on uranium, and their order, may be quite different, or they may vanish.", "r²SCAN puts the filled 5f levels of uranium too high and the empty ones too low, so the real gap may be much wider than r²SCAN's.", "r²SCAN+rVV10 can choose the wrong magnetic order, or give one to a crystal that really has none."], "caution": "The crystal's structure or ground state is in some doubt; see the notes after the results.", "structure": {"cell": {"a": 7.658, "b": 12.487, "c": 4.388}, "sites": [["Sr", "4g", 0.088, 0.3169, 0], ["U", "2b", 0, 0, 0.5], ["Se", "4g", 0.2345, 0.0488, 0], ["Se", "4h", 0.1319, 0.7928, 0.5]], "relaxed_in": "r²SCAN+rVV10", "starting_structure": "a calculated one from the Alexandria database"}, "values": {"band_gap_eV": 2.38, "gap_type": "indirect", "valence_top_at": "zone-boundary point k = (0.5, 0.5, 0)", "conduction_bottom_at": "zone-boundary point k = (0.5, 0, 0.5)", "least_direct_gap_eV": 2.57, "least_direct_gap_at": "zone-boundary point k = (0.5, 0, 0.5)", "band_gap_with_spin_orbit_eV": null}, "ground_state": {"method": "r²SCAN+rVV10", "program": "dft", "energy_above_hull_meV_per_atom": 19, "band_gap_eV": 0.6, "band_gap_with_spin_orbit_eV": 0.5, "magnetic_order": "antiferromagnetic", "kind_of_order_is_decided_in_this_method": false}, "notes_on_the_results": {"notes": ["The remaining notes are on the crystal's structure and ground state.", "The magnetic order is undecided, since the lowest states are too close to rank with confidence.", "The gap depends on the order: in r²SCAN+rVV10 and on the same k-points, another state, with a net moment of 2.0 μB per formula unit, has a gap that is 0.08 eV narrower."]}, "run_times": {"this_property": ["HSE06 single point with band energies (14 atoms, 30 k-points, bands at 6 k-points, spin-polarised): 21 min on 16 vCPUs (Intel Xeon).", "HSE06 single point with band energies (14 atoms, 30 k-points, bands at 6 k-points, spin-polarised): 25 min on 32 vCPUs (Intel Xeon).", "PBEsol+U single point, 2 runs (14 atoms, 6 k-points, spin-polarised): 27 s to 1.7 min each on 4 vCPUs (Intel Xeon).", "PBEsol+U search for the lowest filling of the orbitals (14 atoms, 6 k-points, spin-polarised, light settings): 9.8 min on 4 vCPUs (Intel Xeon).", "Together these used 20 vCPU-hours."]}}